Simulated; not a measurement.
{"formula": "BaFeSn2F8", "space_group": "P-1", "property": "magnetic ordering temperature, exchange couplings and magnons", "method": {"name": "r²SCAN+U (U = 2.5 eV on Fe) fit to collinear orders' energies, with a classical Monte Carlo", "program": "The DFT code and UppASD 6.0.2", "known_error": "On oxides and fluorides with a U it was mostly too low, and came within a quarter of the measured ordering temperature for 7 of 9 in our first test but only 1 of 11 in a second, where it gave 0.1 to 2 times the measured one, and it was far too high for a ferromagnetic iodide."}, "notes": ["These values belong to the calculated collinear order, which may well not be the real one, and another order would have others.", "The couplings are from the energies of collinear orders, with the relaxed crystal held. 14 runs were made, in cells of up to 24 atoms. The k-meshes have 24 to 36 points.", "The model leaves out anisotropy, which can hold a collinear order against a small gain.", "The Curie–Weiss temperature is much rougher than an ordering temperature, and can have the wrong sign where couplings compete.", "A coupling's neighbours are the number of such pairs that an atom of its first site has, on average.", "With the same couplings, quantum spins S would have mean-field and Curie–Weiss temperatures (S + 1)/S times as large as these classical ones.", "With a U the couplings and magnons may still be too strong. Classical spins order too low, which can hide that in the temperature.", "The values leave out spin–orbit coupling.", "The remaining notes are on the crystal's structure and ground state.", "In our tests on five chlorides and bromides, the gap in r²SCAN with a U was up to 1.5 eV too narrow. We have tested no fluoride, whose gap may be several eV too narrow.", "r²SCAN+U can choose the wrong magnetic order, or give one to a crystal that really has none."], "caution": "Some of these results are doubtful; see the notes after them.", "values": {"curie_temperature_K": null, "mean_field_temperature_K": null, "curie_weiss_temperature_K": -0.8, "model_keeps_the_order": false, "magnon_bandwidth_meV": null, "mean_spins_with_what_they_induce_μB": {"Fe": 4.0}, "chief_couplings": [{"pair": "Fe–Fe", "distance_Å": 4.8, "neighbours": 2, "J_meV": 0.01}, {"pair": "Fe–Fe", "distance_Å": 5.23, "neighbours": 2, "J_meV": 0.01}, {"pair": "Fe–Fe", "distance_Å": 7.1, "neighbours": 2, "J_meV": -0.11}, {"pair": "Fe–Fe", "distance_Å": 7.88, "neighbours": 2, "J_meV": -0.01}]}, "structure": {"cell": {"a": 4.797, "b": 5.232, "c": 7.884, "alpha": 90.58, "beta": 98.59, "gamma": 89.96}, "sites": [["Ba", "1a", 0, 0, 0], ["Fe", "1b", 0, 0, 0.5], ["Sn", "2i", 0.4357, 0.5241, 0.2642], ["F", "2i", 0.1882, 0.2357, 0.7153], ["F", "2i", 0.186, 0.1522, 0.3196], ["F", "2i", 0.3034, 0.6743, 0.5466], ["F", "2i", 0.435, 0.7513, 0.9097]], "relaxed_in": "r²SCAN+U (U = 2.5 eV on Fe)", "starting_structure": "a calculated one from the Alexandria database"}, "ground_state": {"method": "r²SCAN+U", "program": "dft", "energy_above_hull_meV_per_atom": 80, "magnetic_order": "ferromagnetic", "kind_of_order_is_decided_in_this_method": false}, "notes_on_the_results": {"notes": ["They are fitted to E = −Σ J e·e over pairs of unit vectors, so a positive J favours parallel spins. There are 5 couplings, out to 8.6 Å, which take in those of longer bonds. Of the couplings, 1 is too small to tell from none, and taken as none. The fit has no separate term for one bond within that reach, at 7.10 Å, so its coupling is either missing or taken in by others. The fit misses the energies by 0.00 meV per spin, where those energies span 0.27 meV per spin. One of the orders lies 0.23 meV per spin below the calculated order.", "All of one atom's couplings add up to: Fe −0.21 meV.", "Cooled in UppASD, the model ends in another collinear order, 0.23 meV per spin below this order. In that state the Fe–Fe pairs at 5.23 Å that are parallel in this order have a mean cosine of −1.00, and the Fe–Fe pairs at 7.10 Å that are parallel in this order have a mean cosine of −1.00.", "In a classical Monte Carlo (UppASD) the cooled state orders at 0.33 K, against 0.98 K in mean field. Since that state isn't the collinear order that was calculated, neither of its temperatures is given as a value. In one direction the order has next to no stiffness, so the Monte Carlo's figure depends much on the shape of the sample that was simulated, and isn't given as a value.", "The remaining notes are on the crystal's structure and ground state.", "The magnetic order is undecided, since the lowest states are too close to rank with confidence.", "The gap depends on the order: in r²SCAN+U and on the same k-points, another state, with opposed spins and no net moment, has a gap that is 0.07 eV wider."]}, "run_times": {"this_property": ["r²SCAN+U single point, 14 runs (24 atoms, spin-polarised): from 10 s (24 k-points) to 17 s (36 k-points) on 16 vCPUs (AMD EPYC), summing to 3.3 min.", "UppASD, classical Heisenberg Monte Carlo temperature scan with the model's ground state (1 spin and 4 couplings per cell, supercells of some thousands of spins): 23 s on 16 vCPUs (AMD EPYC).", "Together these used 59 vCPU-minutes."]}}